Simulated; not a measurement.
{"formula": "Sr3BiI3", "space_group": "Pm-3m", "property": "Bader charges", "method": {"name": "r²SCAN+rVV10, with Bader's analysis of the density", "program": "our DFT code", "known_error": "In our tests on over 100 crystals, our DFT code's and VASP's mean charges of an element differed by 0.01 e in the median, and by about 0.3 e at most, in perchlorates, where our DFT code's match a calculation with all the electrons."}, "notes": ["A Bader charge is not an oxidation state: in a salt it's usually smaller, and in an alloy it also counts how the atoms share the space.", "Our own script averages the atoms' charges, and gives any maximum of the density on a bond between two like atoms of a non-metal or metalloid to those atoms.", "The values leave out spin–orbit coupling.", "The remaining notes are on the crystal's structure and ground state.", "Without spin–orbit coupling, the gap in r²SCAN+rVV10 of a compound of Pb, Bi or Po can be far wider than the real one, as it is in PbTe and Bi₂Te₃.", "With spin–orbit coupling a gap in r²SCAN+rVV10 is usually too narrow, so it needn't be nearer the real one than the gap without."], "values": {"mean_charges_e": {"Sr": 1.48, "Bi": -1.95, "I": -0.83}, "mean_basin_volumes_Å3": {"Sr": 21.2, "Bi": 61.4, "I": 56.0}}, "structure": {"cell": {"a": 6.676}, "sites": [["Sr", "3c", 0, 0.5, 0.5], ["Bi", "1b", 0.5, 0.5, 0.5], ["I", "3d", 0.5, 0, 0]], "relaxed_in": "r²SCAN+rVV10", "starting_structure": "a calculated one from the Alexandria database"}, "ground_state": {"method": "r²SCAN+rVV10", "program": "our DFT code", "energy_above_hull_meV_per_atom": 0, "magnetic_order": "none"}, "run_times": {"this_property": ["Our DFT code, r²SCAN+rVV10 single point with Bader charges (7 atoms, 128 k-points): 8 s on 4 vCPUs (AMD EPYC)."]}}